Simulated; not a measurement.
{"formula": "NpPu4O10", "space_group": "I4/m", "property": "effective masses", "method": {"name": "r²SCAN without spin–orbit coupling or phonons, as the bare bands' conductivity masses, averaged over each edge's carriers at 300 K", "program": "The DFT code and BoltzTraP2 26.3.1"}, "notes": ["A carrier's mass is the harmonic mean over directions.", "The distance to the next band is the least at one k-point, among the states within 0.1 eV of the edge.", "A density-of-states mass is that of one band with both spins which would hold as many carriers.", "The moments are held in their order, which a real crystal may have lost at 300 K. Another order, even of nearly the same energy, can halve or double a heavy mass.", "Values are capped at 50 mₑ. A heavier mass is only rough, and the interpolation's noise can make it far too light.", "The calculated cell is nearly 4 copies of a smaller one. That folds the bands, so the next band can be the same one, brought from another wavevector.", "In reality an actinide's 5f bands are much changed by spin–orbit coupling and by correlation, which are left out, so the figures for any edge that is made of them are only a rough guide.", "The remaining notes are on the crystal's structure and ground state.", "A partly filled 5f shell has several states in r²SCAN, and a calculation can end in one that is up to 0.1 eV per atom above the lowest, with another gap and another ranking of the magnetic orders.", "The ground state's moments on neptunium and plutonium are the spins alone, without the orbital moments that spin–orbit coupling brings. The real moments on neptunium and plutonium, and their order, may be quite different, or they may vanish.", "r²SCAN puts the filled 5f levels of neptunium and plutonium too high and the empty ones too low, so the real gap may be much wider than r²SCAN's, as it was by 1.5 to 2 eV in our tests of three dioxides.", "r²SCAN can choose the wrong magnetic order, or give one to a crystal that really has none."], "caution": "Some of these results are doubtful; see the notes after them.", "values": {"electron_mass_mₑ": 7.3, "electron_masses_by_direction_mₑ": {"in the ab plane": 5.3, "along c": 32}, "electron_density_of_states_mass_mₑ": 5.9, "effective_density_of_conduction_states_at_300_K_per_cm3": 3.6e+20, "distance_to_the_next_conduction_band_of_its_spin_eV": 0.0, "distance_to_the_conduction_bottom_of_the_other_spin_eV": 0.99, "hole_mass_mₑ": "over 50", "hole_masses_by_direction_mₑ": {"in the ab plane": 49, "along c": "over 50"}, "hole_density_of_states_mass_mₑ": 15, "effective_density_of_valence_states_at_300_K_per_cm3": 1.5e+21, "distance_to_the_next_valence_band_of_its_spin_eV": 0.0, "distance_to_the_valence_top_of_the_other_spin_eV": 1.99}, "structure": {"cell": {"a": 8.546, "c": 5.403}, "sites": [["Np", "2a", 0, 0, 0], ["Pu", "8h", 0.1991, 0.4005, 0], ["O", "4d", 0, 0.5, 0.25], ["O", "16i", 0.0992, 0.2005, 0.2489]], "relaxed_in": "r²SCAN", "starting_structure": "a guess, made by putting other elements into another crystal's structure, and relaxing or resizing it with learned potentials"}, "ground_state": {"method": "r²SCAN", "program": "dft", "energy_above_hull_meV_per_atom": 0, "magnetic_order": "ferromagnetic", "kind_of_order_is_decided_in_this_method": false}, "notes_on_the_results": {"notes": ["Two bands of one spin meet at the conduction bottom, to within 5 meV.", "Holes: 48.6 mₑ in the ab plane and 59 along c, with a harmonic mean of 52. Their density-of-states mass, that of one band with both spins which would hold as many carriers as all their valleys do, is 15.2 mₑ. At the edge's own wavevector, the next band of its spin lies 0.04 eV lower. Among the states within 0.1 eV of the edge, that vertical distance falls to zero. The other spin's edge lies about 1.99 eV lower.", "The gap of these bands, 0.54 eV, is well under HSE06's, 2.26, so their edges may be other states than the real ones, or have other shapes.", "The remaining notes are on the crystal's structure and ground state.", "A distortion to a lower symmetry shifts atoms by up to 0.03 Å, which is averaged out in the structure that is given.", "The ground state's band edges weren't searched for again with spin–orbit coupling, so its gap with that may be too wide."], "on_the_method": {"known_error": "We have no test on magnets or on bands as narrow as its electrons' and holes', whose masses depend strongly on the functional, and whose real carriers often hop as small polarons."}}, "run_times": {"this_property": ["r²SCAN single point with band energies, 10 runs (60 atoms, 54 k-points, spin-polarised): from 8.8 min (bands at 1 k-point) to 27 min (bands at 108 k-points) on 32 vCPUs, summing to 3.0 h.", "BoltzTraP2, band interpolation and Boltzmann transport (60 atoms, 42 bands, 195 irreducible k-points): 8 s on 4 vCPUs (AMD EPYC).", "Together these used 96 vCPU-hours."]}}